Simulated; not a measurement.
{"material": "amorphous Hf₂Si₂O₅N₂", "defect": "O in place of N", "method": "These results are calculated by density functional theory, in the hybrid HSE06 unless a key names another functional. The film is modelled by 6 periodic cells, with no surface, which were chosen from 12 for a low energy, a wide gap and few dangling bonds. First the learned potential PET-MAD-S 1.6 quenched them from the melt at about 70 K/ps, with springs to keep hot anions from pairing. r²SCAN then aged each by keeping whichever of over 100 local disturbances lowered it, and r²SCAN+rVV10 relaxed it to zero stress. Plain r²SCAN then relaxed its atoms once more. Each site is a random N atom of a cell. The film only relaxes about the defect, and isn't melted or annealed with it, so an impurity that was there during growth may be bonded otherwise. Our plane-wave PAW DFT code relaxed each charge at fixed volume and spin, first in r²SCAN (500 eV) from distorted starts and from the neighbouring charges' structures, and then in HSE06 (450 eV) from the best of those, at Γ. Spin–orbit coupling and zero-point motion are left out. Charged cells have Kumagai and Oba's correction, and vertical levels that of Gake et al., both in our own code, with the film's dielectric constants from perturbation theory in r²SCAN, at Γ in one to three of its cells.", "known_error": "In our tests, mostly on vacancies, H and main-group guests in oxides and nitrides, a site's thermodynamic level in HSE06 moved by 0.05 eV in VASP at the same structures (root mean square), by 0.2 in a cell four times as large, and by 0.2 with 60% more starts, which moved a mean of six sites by 0.1. Most hardly moved, and a few by 1 eV or more. Those starts moved HSE06's vertical levels by 0.4 eV, and formation energies in both HSE06 and r²SCAN by 0.2, apart from two sites in Si₃N₄. Where we compared them, HSE06's gaps of such cells lay from about 1.5 eV under measured ones (SiO₂ and AlN) to about 1 over (Nb₂O₅), so whether a level near an edge is in a real film's gap isn't settled.", "check_against_measurements": "We found no measured level of an identified defect in an amorphous nitride. In HSE06, eleven vertical levels in amorphous oxides were 0.9 eV from measured absorption, photoemission and detrapping energies (root mean square), which misses our bar of 0.6, though an absorption also has the attraction that these leave out. The error in a change was 1.2 eV, against 2.1 for predicting none. HSE06's thermodynamic levels in two silicate glasses failed against redox potentials in melts: under 80% of pairs were in order, and changes were worse than predicting none. A melt compensates each charge and these cells don't, and the errors follow the defect's charge, by about 1 eV for each unit.", "definitions": "A level is the Fermi level at which two relaxed charges are equal in energy, whatever barrier lies between them. A vertical level keeps the atoms of its first charge, and has no attraction between electron and hole. Each method's edges are its own highest filled and lowest empty levels of the same cell with nothing added. They can be tail states, and they and the film's own traps can lie on the miscoordinated atoms that a fast quench leaves. U is the level at which a charge gains an electron less that at which it loses one. It is given only at sites where every carrier is on or beside the defect, so its mean needn't be the difference of the mean levels. A carrier counts as spread if under about half of it lies in a sphere of 15 atoms' volume. So small a cell can't hold a shallow, hydrogen-like state. A state with no unpaired electron is spin-restricted. Each method has its own state of each charge, which is the lowest that it found, except that one with a spread carrier has to be 0.7 eV lower to count, and one with a carrier trapped elsewhere 0.5 eV. Charges that weren't tried can be lower, as the film itself can trap further carriers. A bond is any contact within 0.45 Å of the covalent radii's sum that no third atom bridges at over 80°. Formation energies have the Fermi level at the method's own valence edge, and exchange atoms with O₂ molecules and N₂ molecules. They leave out what the glass itself gained, where undoing the defect shows a gain.", "charges_tried": ["+1", "0", "−1"], "sites": 6, "levels": [{"charges": "+1/0", "above_valence_edge_in_hse06_ev": {"mean": 3.57, "standard_deviation": 0.41, "sites": 6}, "below_conduction_edge_in_hse06_ev": {"mean": 0.82, "standard_deviation": 0.35, "sites": 6}, "above_valence_edge_by_site_in_hse06_ev": [3.82, 3.1, 4.03, 3.72, 3.7, 3.03], "above_valence_edge_where_all_carriers_are_on_or_beside_the_defect_in_hse06_ev": {"mean": 3.63, "standard_deviation": 0.52, "sites": 3}, "above_valence_edge_in_r2scan_ev": {"mean": 2.88, "standard_deviation": 0.41, "sites": 6}, "notes_on_hse06": ["At 3 of the 6 sites the spin changes on the atoms beside the O, and hardly on the O itself.", "At 3 of the 6 sites a carrier lies mainly on the film's atoms beyond the defect's first neighbours at charge 0, in a trap that the film has anyway or that the defect made."]}, {"charges": "0/−1", "above_valence_edge_in_hse06_ev": {"mean": 3.64, "standard_deviation": 0.39, "sites": 6}, "below_conduction_edge_in_hse06_ev": {"mean": 0.74, "standard_deviation": 0.42, "sites": 6}, "above_valence_edge_by_site_in_hse06_ev": [3.21, 3.44, 3.39, 3.56, 4.15, 4.11], "above_valence_edge_where_all_carriers_are_on_or_beside_the_defect_in_hse06_ev": {"mean": 3.57, "standard_deviation": 0.48, "sites": 3}, "above_valence_edge_in_r2scan_ev": {"mean": 3.02, "standard_deviation": 0.36, "sites": 6}, "notes_on_hse06": ["At 3 of the 6 sites the spin changes on the atoms beside the O, and hardly on the O itself.", "At 3 of the 6 sites a carrier lies mainly on the film's atoms beyond the defect's first neighbours at charge 0, in a trap that the film has anyway or that the defect made."]}, {"charges": "+1/−1", "above_valence_edge_in_hse06_ev": {"mean": 3.61, "standard_deviation": 0.22, "sites": 6}, "below_conduction_edge_in_hse06_ev": {"mean": 0.78, "standard_deviation": 0.19, "sites": 6}, "above_valence_edge_by_site_in_hse06_ev": [3.52, 3.27, 3.71, 3.64, 3.92, 3.57], "above_valence_edge_in_r2scan_ev": {"mean": 2.95, "standard_deviation": 0.23, "sites": 6}}], "vertical_levels": [{"from_charge": "+1", "to_charge": "0", "above_valence_edge_in_hse06_ev": {"mean": 3.94, "sites": 1}, "below_conduction_edge_in_hse06_ev": {"mean": 0.33, "sites": 1}, "above_valence_edge_by_site_in_hse06_ev": [null, null, null, null, null, 3.94], "notes_on_hse06": ["At 5 of the 6 sites there is no value, as a carrier lay away from the defect, the orbital nearest the gap wasn't the defect's, the changed state wasn't found on it, or a calculation failed. The mean leaves such sites out."]}, {"from_charge": "0", "to_charge": "+1", "above_valence_edge_in_hse06_ev": {"mean": 2.5, "standard_deviation": 0.38, "sites": 3}, "below_conduction_edge_in_hse06_ev": {"mean": 1.9, "standard_deviation": 0.32, "sites": 3}, "above_valence_edge_by_site_in_hse06_ev": [2.71, null, 2.73, null, null, 2.06], "notes_on_hse06": ["At 3 of the 6 sites there is no value, as a carrier lay away from the defect, the orbital nearest the gap wasn't the defect's, the changed state wasn't found on it, or a calculation failed. The mean leaves such sites out."]}, {"from_charge": "0", "to_charge": "−1", "above_valence_edge_in_hse06_ev": {"mean": 4.84, "sites": 1}, "below_conduction_edge_in_hse06_ev": {"mean": -0.57, "sites": 1}, "above_valence_edge_by_site_in_hse06_ev": [null, null, null, null, null, 4.84], "notes_on_hse06": ["At 5 of the 6 sites there is no value, as a carrier lay away from the defect, the orbital nearest the gap wasn't the defect's, the changed state wasn't found on it, or a calculation failed. The mean leaves such sites out.", "At 1 of the 6 sites it lies within the conduction band."]}, {"from_charge": "−1", "to_charge": "0", "above_valence_edge_in_hse06_ev": {"mean": 1.58, "standard_deviation": 1.1, "sites": 6}, "below_conduction_edge_in_hse06_ev": {"mean": 2.8, "standard_deviation": 1.24, "sites": 6}, "above_valence_edge_by_site_in_hse06_ev": [0.06, 2.17, 1.63, 1.06, 1.26, 3.32]}], "u_by_charge_in_hse06_ev": {"0": {"mean": -0.06, "standard_deviation": 0.98, "sites": 3}}, "states_in_hse06": [{"charge": "+1", "sites_where_it_is_the_lowest_of_the_charges_tried_somewhere_in_the_gap": 6, "sites_by_unpaired_electrons": {"0": 6}, "bonds_of_the_added_O": {"Hf": {"mean_number": 2.0, "mean_length_angstrom": 2.22}, "Si": {"mean_number": 1.2, "mean_length_angstrom": 1.67}}, "formation_energy_in_hse06_ev": {"mean": -5.07, "standard_deviation": 0.35, "sites": 6}, "formation_energy_in_r2scan_ev": {"mean": -4.41, "standard_deviation": 0.33, "sites": 6}}, {"charge": "0", "sites_by_where_its_carriers_lie": {"on or beside the defect": 3, "some trapped elsewhere in the film": 3}, "sites_where_it_is_the_lowest_of_the_charges_tried_somewhere_in_the_gap": 3, "sites_by_unpaired_electrons": {"1": 6}, "sites_by_element_with_most_spin": {"Hf": 6}, "the_guests_spin_and_bonds_are_of": "the 3 of these sites with no carrier elsewhere", "spin_on_the_added_O_where_the_state_has_unpaired_electrons": {"mean": 0.05, "standard_deviation": 0.04, "sites": 3}, "bonds_of_the_added_O": {"Hf": {"mean_number": 2.0, "mean_length_angstrom": 2.23}, "Si": {"mean_number": 1.3, "mean_length_angstrom": 1.66}}, "formation_energy_in_hse06_ev": {"mean": -1.5, "standard_deviation": 0.7, "sites": 6}, "formation_energy_in_r2scan_ev": {"mean": -1.53, "standard_deviation": 0.67, "sites": 6}}, {"charge": "−1", "sites_by_where_its_carriers_lie": {"on or beside the defect": 6}, "sites_where_it_is_the_lowest_of_the_charges_tried_somewhere_in_the_gap": 6, "sites_by_unpaired_electrons": {"0": 6}, "bonds_of_the_added_O": {"Hf": {"mean_number": 2.0, "mean_length_angstrom": 2.22}, "Si": {"mean_number": 1.2, "mean_length_angstrom": 1.7}}, "formation_energy_in_hse06_ev": {"mean": 2.14, "standard_deviation": 0.61, "sites": 6}, "formation_energy_in_r2scan_ev": {"mean": 1.49, "standard_deviation": 0.6, "sites": 6}}], "film": {"cells": 6, "atoms_in_a_cell": {"Hf": 20, "N": 20, "O": 50, "Si": 20}, "atoms_of_all_its_cells_by_number_of_bonds_in_r2scan": {"Hf": {"4": 2, "5": 24, "6": 61, "7": 29, "8": 3, "9": 1}, "N": {"3": 69, "4": 50, "5": 1}, "O": {"2": 114, "3": 172, "4": 14}, "Si": {"4": 116, "5": 4}}, "density_in_r2scan_rvv10_g_per_cm3": 6.23, "static_dielectric_constant_in_r2scan": 11.96, "electronic_dielectric_constant_in_r2scan": 3.82, "gap_in_hse06_ev": 4.39, "gap_in_r2scan_ev": 3.43, "cells_found_to_trap_one_hole_stably_with_nothing_added_in_hse06": "6 of 6", "level_of_that_hole_above_valence_edge_in_hse06_ev": {"mean": 0.72, "standard_deviation": 0.17, "sites": 6}, "cells_found_to_trap_one_electron_stably_with_nothing_added_in_hse06": "6 of 6", "level_of_that_electron_above_valence_edge_in_hse06_ev": {"mean": 3.81, "standard_deviation": 0.25, "sites": 6}}, "run_times": ["a batch of r²SCAN relaxations in our DFT code, 76 runs (110 atoms): 11 to 829 s each on 16 vCPUs (AMD EPYC, Intel Xeon).", "a batch of HSE06 relaxations in our DFT code, 35 runs (2 to 110 atoms): 13 to 1,006 s each on 16 vCPUs (AMD EPYC).", "a batch of HSE06 single points in our DFT code, 6 runs (110 atoms): 75 to 395 s each on 16 vCPUs (AMD EPYC)."]}